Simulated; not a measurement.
{"step": "dmpd* → CH3C(CH)CHC(CH2)CH3* + H*", "abbreviations": {"dmpd": "2,4-dimethylpentadienyl, C7H11"}, "face": "Ru(0001)", "about": "Part of a network of reactions for the thermal atomic layer deposition of Ru on itself. The slab was cut from the crystal at rev-vdW-DF2's lattice (a = 2.711, c = 4.276 Å), and is 6.4 Å thick, with its lowest 50% of atoms held. In rev-vdW-DF2's tests of this slab with Cl, CO and an adatom, a finer k-mesh than the energies' moved an energy of adsorption by up to 0.01 eV (0.5%), a wider cell (where the site was the same) by 0.01 eV (0.6%), and more held layers by 0.07 eV (3.3%), where the percentages are of those energies' mean size.", "method": "Plane-wave PAW DFT in our DFT code. rev-vdW-DF2 made the structures and vibrations, from starts that learned potentials proposed, and r²SCAN+rVV10, optB88-vdW and RPBE are single points on those structures. optB88-vdW is close kin to rev-vdW-DF2, so their agreement shows little, and RPBE has no dispersion, so it binds large fragments too weakly. A star marks what is adsorbed. Each fragment is alone in its cell on a clean face, where a film that grows is crowded and rough. Energies are electronic, with no zero-point energy unless they say so. The slab is Ru64, with its lowest 32 atoms held, in a cell of 1.02 nm² by 25 Å, with a dipole correction. Its k-mesh is 2×2 shifted for structures and 3×3 shifted for energies, which are extrapolated from a Gaussian smearing of 0.2 eV. Each energy had a search for lower electronic states. rev-vdW-DF2's also tested for a magnet, and the other methods have spin only where it found one. Wavenumbers are with the slab held still, so by the reduced mass the stretch of a bond to one of its atoms is too low, by up to about half where that atom is much the lighter. Reactants and products are each at their lowest found, and apart, from runs that aren't among those timed here. Atoms count as bonded within 1.22 times the sum of their covalent radii plus 0.1 Å, and hollows of different stacking aren't told apart.", "search": "The learned potential PET-MAD began 18 scans and 40 guesses with the bonds half made, and refined the lowest, which it also tried at 24 other places. Another learned potential climbed from 32 copies of the lowest tops. DFT tried 4 of the lowest paths, and a lower one may exist. Moves between sites and conformers are taken to be faster than the step. One calculator jumped between all these structures, which is the likely cause of any warning on its trajectory's energy.", "known_errors": ["Against 15 barriers of small molecules on Ru, Rh, Ir and NiAl, derived from measurements (three are those of functionals that match molecular beams, one of them RPBE), the mean absolute error was 0.41 eV (46% of the mean size) in rev-vdW-DF2, 0.50 (55%) in r²SCAN+rVV10, 0.35 (39%) in optB88-vdW and 0.16 (18%) in RPBE. On average rev-vdW-DF2 put the 7 from the gas 0.56 eV (77%) too low, the 5 splittings on the surface 0.29 eV (31%) too low and the 3 recombinations 0.28 eV (22%) too high. In rev-vdW-DF2, 29 differences between them of over 0.2 eV (0.87 on average) were 58% off, and 86% had the right sign. So rev-vdW-DF2 missed our pass mark (0.2 eV and 25%, with differences under 50% off and 85% right in sign). RPBE met it. Trends between faces are barely tested. No measured case had a halogen, a precursor or a large ligand, or was on Mo or a silicide.", "A random 162 steps were searched again on PET-MAD alone, about three times as hard and from another seed. In rev-vdW-DF2 its top was over 0.1 eV lower (about 14% of a typical barrier) in 24, and that much higher in 11. Only 10 of the lower ones were converged saddles that lead to the products, and those were at most 0.5 eV lower.", "As a test of the program alone, VASP made r²SCAN+rVV10 single points on the same structures for 1099 steps of smaller fragments without spin. Its barriers differed from our DFT code's by a mean 0.004 eV (0.6% of their mean size), and by at most 0.03."], "outcome": "The top is a saddle that was converged on DFT's forces, with a negative curvature along its mode. DFT relaxations from its two sides gave the structures before and after it. Those could stop at 0.05 eV/Å, so either may be a shelf and no true minimum.", "top_above_the_reactants_eV": {"rev-vdW-DF2": 0.32, "r²SCAN+rVV10": 0.3, "optB88-vdW": 0.39, "RPBE": 0.35, "range": "0.09 eV, 26% of their mean size (0.09 eV without RPBE)"}, "reaction_energy_eV": {"rev-vdW-DF2": -0.44, "r²SCAN+rVV10": -0.46, "optB88-vdW": -0.41, "RPBE": -0.43, "range": "0.05 eV, 11% of their mean size (0.05 eV without RPBE)", "signs": "agree"}, "rates": {"about": "By transition-state theory, at kT/h over the highest in free energy of the top and the two sides, with no tunnelling, diffusion or count of equivalent paths. Where two fragments meet, a constant is per site, and is to be multiplied by both coverages. The adsorbate's atoms vibrate harmonically on a rigid slab, with imaginary modes and those under 50 cm⁻¹ raised to that, which understates the entropy of what is loosely bound.", "°C": [200, 300, 400], "forward": {"rev-vdW-DF2_zero_point_change_to_the_top_eV": -0.13, "rev-vdW-DF2_prefactor_over_the_top_at_300_°C_per_s": "7.7e+12", "log10_rate_constant_per_s": {"rev-vdW-DF2": [10.8, 11.2, 11.5], "r²SCAN+rVV10": [11.1, 11.5, 11.7], "optB88-vdW": [10.1, 10.6, 11.0], "RPBE": [10.5, 11.0, 11.3], "range": [1.0, 0.9, 0.7], "range_without_RPBE": [1.0, 0.9, 0.7]}}, "backward": {"rev-vdW-DF2_zero_point_change_to_the_top_eV": -0.03, "rev-vdW-DF2_prefactor_over_the_top_at_300_°C_per_s": "2.5e+13", "log10_rate_constant_per_s": {"rev-vdW-DF2": [5.5, 6.9, 7.9], "r²SCAN+rVV10": [5.5, 7.0, 8.0], "optB88-vdW": [5.1, 6.6, 7.7], "RPBE": [5.3, 6.8, 7.8], "range": [0.4, 0.4, 0.3], "range_without_RPBE": [0.4, 0.4, 0.3]}}}, "in_rev-vdW-DF2": {"apart": {"dmpd*": "C to 3 Ru (×2); C to 1 Ru (×3); H to 1 Ru", "CH3C(CH)CHC(CH2)CH3*": "C to 3 Ru; H to 1 Ru (×2); C to 1 Ru (×3); C to 2 Ru", "H*": "H to 3 Ru"}, "along_the_path": {"before": {"eV_against_the_top_on_the_structures_mesh": -0.26, "parting_C1–H3_Å": 1.15, "bonded": "C to 3 Ru; H to 1 Ru (×2); C to 1 Ru (×3); C to 2 Ru"}, "top": {"eV_against_the_top_on_the_structures_mesh": 0.0, "parting_C1–H3_Å": 1.56, "bonded": "C to 3 Ru; H to 1 Ru; C to 1 Ru (×2); C to 2 Ru (×2)"}, "after": {"eV_against_the_top_on_the_structures_mesh": -0.61, "parting_C1–H3_Å": 3.04, "bonded": "C to 3 Ru; H to 1 Ru; H to 3 Ru; C to 1 Ru (×2); C to 2 Ru (×2)"}}, "at_the_top": {"bonds_to_the_slab_Å": {"C1–Ru(s)": [2.09, 2.18, 2.26], "H3–Ru(s)": [1.68], "C4–Ru(s)": [2.16], "C9–Ru(s)": [2.31, 2.49], "C11–Ru(s)": [2.14], "C12–Ru(s)": [2.21, 2.44]}, "own_bonds_Å": {"C1–H2": 1.14, "C1–C4": 1.45, "C4–C5": 1.51, "C4–C9": 1.45, "C9–C11": 1.47, "C11–C12": 1.46, "C11–C15": 1.51}, "bader_charge_e": -0.71, "bader_charges_e": {"C1": -0.35, "C4": -0.06, "C5": 0.03, "C9": -0.16, "C11": -0.07, "C12": -0.24, "C15": 0.03}, "work_function_eV": {"clean": 5.3, "with_it": 4.09}, "d_band_centre_of_the_bonded_atoms_when_clean_eV": -1.46, "largest_move_of_a_slab_atom_Å": 0.12, "wavenumbers_cm-1": "829i 91 113 125 135 186 237 240 254 276 337 347 383 417 448 489 532 572 589 699 759 838 873 945 967 972 996 1005 1008 1066 1087 1121 1223 1249 1266 1329 1351 1354 1361 1413 1422 1425 1434 1769 2514 2535 2580 2897 2920 2939 2953 2975 2994 3041", "structure_Å": "C1 0.00 0.00 1.54; H2 -0.20 1.04 1.97; H3 -1.36 -0.74 1.78; C4 1.11 -0.65 2.22; C5 1.86 0.08 3.29; H6 2.07 1.13 3.00; H7 1.24 0.10 4.21; H8 2.81 -0.40 3.55; C9 1.30 -2.06 1.93; H10 0.35 -2.68 2.03; C11 2.52 -2.84 2.19; C12 3.82 -2.25 1.88; H13 3.92 -1.13 1.98; H14 4.69 -2.74 2.34; C15 2.43 -4.04 3.10; H16 1.53 -4.64 2.88; H17 3.31 -4.69 2.98; H18 2.38 -3.71 4.15; Ru(s) -1.31 -0.74 0.09; Ru(s) 1.47 -0.69 0.09; Ru(s) 0.11 1.68 0.03; Ru(s) 0.08 -3.11 0.02; Ru(s) 2.83 -3.10 0.09; Ru(s) 4.19 -0.72 0.01"}}, "run_times": ["a search for a fragment's poses with the learned potential PET-MAD (82 atoms): 250 s on 16 vCPUs (AMD EPYC).", "a search for a step's saddles with the learned potential PET-MAD (82 atoms): 396 s on 16 vCPUs (AMD EPYC).", "rev-vdW-DF2 search for a saddle and its ends in our DFT code, with the learned potential PET-MAD choosing the steps, 2 runs (82 atoms): 284 to 667 s each on 16 vCPUs (AMD EPYC).", "rev-vdW-DF2 relaxation of a slab in our DFT code (64 atoms): 29 s on 16 vCPUs (AMD EPYC).", "rev-vdW-DF2 single point on a slab in our DFT code, with a search for lower electronic states, 3 runs (64 to 82 atoms): 18 to 319 s each on 16 vCPUs (AMD EPYC).", "r²SCAN+rVV10 single point on a slab in our DFT code, with a search for lower electronic states, 2 runs (64 to 82 atoms): 115 to 136 s each on 16 vCPUs (AMD EPYC).", "optB88-vdW single point on a slab in our DFT code, with a search for lower electronic states, 2 runs (64 to 82 atoms): 35 to 52 s each on 16 vCPUs (AMD EPYC).", "RPBE single point on a slab in our DFT code, with a search for lower electronic states, 2 runs (64 to 82 atoms): 31 to 48 s each on 16 vCPUs (AMD EPYC).", "searches for saddles and their ends with a learned potential, and not DFT (82 atoms): 16 s on one shared H100.", "rev-vdW-DF2 force constants of an adsorbate by finite differences in our DFT code, 3 runs (82 atoms): 441 to 710 s each on 16 vCPUs (AMD EPYC)."]}